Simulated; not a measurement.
{"formula": "FeZrF6", "space_group": "P-1", "property": "effective masses", "method": {"name": "r²SCAN+U without spin–orbit coupling or phonons, as the bare bands' conductivity masses, averaged over each edge's carriers at 300 K", "program": "The DFT code and BoltzTraP2 26.3.1"}, "notes": ["A carrier's mass is the harmonic mean over directions.", "The distance to the next band is the least at one k-point, among the states within 0.1 eV of the edge.", "The moments are held in their order, which a real crystal may have lost at 300 K. Another order, even of nearly the same energy, can halve or double a heavy mass.", "Values are capped at 50 mₑ. A heavier mass is only rough, and the interpolation's noise can make it far too light.", "These masses can depend strongly on the U, and with the same U two codes differed by a quarter in one of our tests. Real carriers in such a crystal may hop as small polarons, which are left out.", "The remaining notes are on the crystal's structure and ground state.", "In our tests on five chlorides and bromides, the gap in r²SCAN with a U was up to 1.5 eV too narrow. We have tested no fluoride, whose gap may be several eV too narrow.", "r²SCAN+U can choose the wrong magnetic order, or give one to a crystal that really has none.", "With a U, an order of the d orbitals can distort a crystal far more than it really does."], "caution": "Some of these results are doubtful; see the notes after them.", "values": {"electron_mass_mₑ": 9.8, "electron_masses_by_direction_mₑ": {"at 22° from c": 4.6, "at 45° from the normal to the bc plane": 13, "at 6° from the normal to the ac plane": "over 50"}, "electron_density_of_states_mass_mₑ": 11, "effective_density_of_conduction_states_at_300_K_per_cm3": 9.5e+20, "distance_to_the_next_conduction_band_of_its_spin_eV": 0.02, "hole_mass_mₑ": 33, "hole_masses_by_direction_mₑ": {"at 34° from the normal to the ab plane": 11, "at 29° from a": "over 50", "at 2° from the normal to the ac plane": "over 50"}, "hole_density_of_states_mass_mₑ": 23, "effective_density_of_valence_states_at_300_K_per_cm3": 2.8e+21, "distance_to_the_next_valence_band_of_its_spin_eV": 2.07}, "structure": {"cell": {"a": 5.451, "b": 5.504, "c": 5.688, "alpha": 90.54, "beta": 118.14, "gamma": 119.57}, "sites": [["Fe", "1a", 0, 0, 0], ["Zr", "1g", 0, 0.5, 0.5], ["F", "2i", 0.0838, 0.8358, 0.7475], ["F", "2i", 0.0942, 0.7474, 0.2575], ["F", "2i", 0.4906, 0.6542, 0.7452]], "relaxed_in": "r²SCAN+U (U = 2.5 eV on Fe)", "starting_structure": "a calculated one from the Materials Project"}, "ground_state": {"method": "r²SCAN+U", "program": "dft", "energy_above_hull_meV_per_atom": 20, "magnetic_order": "antiferromagnetic"}, "notes_on_the_results": {"notes": ["Electrons: 4.60 mₑ at 22° from c, 13.2 at 45° from the normal to the bc plane and 72 at 6° from the normal to the ac plane, with a harmonic mean of 9.77. Their density-of-states mass, with all bands and valleys, is 11.3 mₑ. At the edge's own wavevector, the next band of its spin lies 0.05 eV higher. Among the states within 0.1 eV of the edge, that vertical distance falls to about 0.02 eV.", "Holes: 11.0 mₑ at 34° from the normal to the ab plane, 3500 at 29° from a and 72000 at 2° from the normal to the ac plane, with a harmonic mean of 32.8. Their density-of-states mass, with all bands and valleys, is 23.0 mₑ. At the edge's own wavevector, the next band of its spin lies 2.09 eV lower. Among the states within 0.1 eV of the edge, that vertical distance falls to about 2.07 eV.", "The magnetic cell is twice as large as the crystal's primitive cell. That folds the bands, so the next band can be the same one, brought from another wavevector.", "The remaining notes are on the crystal's structure and ground state.", "The crystal's relaxation began in space group R-3 with 8 atoms in the primitive cell, and didn't keep that symmetry."], "on_the_method": {"known_error": "We have no test on magnets or on bands as narrow as its electrons' and holes', whose masses depend strongly on the functional and the U, and whose real carriers often hop as small polarons."}}, "run_times": {"this_property": ["r²SCAN+U single point with band energies, 5 runs (16 atoms, 196 k-points, spin-polarised): from 39 s (bands at 320 k-points) to 75 s (bands at 302 k-points) on 16 vCPUs, summing to 4.5 min.", "BoltzTraP2, band interpolation and Boltzmann transport (16 atoms, 14 bands, 556 irreducible k-points): 12 s on 4 vCPUs (AMD EPYC).", "Together these used 73 vCPU-minutes."]}}